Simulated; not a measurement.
{"material": "Pt(111) on CeO₂(111) (fluorite structure)", "family": "metal films on oxides and halides", "design": {"metal": "Pt(111)", "substrate": "CeO2(111)"}, "interface": "Pt(111) on CeO₂(111) (fluorite structure)", "metal_structure": "fcc", "model": "A clean film on a clean face, at 0 K. It is strained to a common cell with at least six of its atoms to a layer, and never to a smaller one or a multiple of that, even where the two lattices match, so it usually meets the face at many different sites. The work of adhesion is the work to part them, or twice the metal's surface energy if that is less. The contact angle follows from it by the Young–Dupré equation.", "method": "r²SCAN+rVV10 with PAW at 450 eV, in the DFT code. The learned potential PET-MAD searched for the face's reconstruction and the film's placing, and DFT relaxed the lowest that it found, with the ceramic's lower half held and the film's outer layers rigid. There is no dipole correction. Each material's crystal and surface energy, and an insulator's band edges, were calculated once beforehand, and aren't among this design's timed runs.", "check_against_measurements": {"summary": "The work of adhesion was compared with published wetting, mostly read at second hand (Harding 1970, Ogino 1973, Li 1992, Gladkikh 2015, and others). Nearly all is of liquid drops, whose works were divided by 0.78, the median ratio of the liquids' measured tensions to the calculated surface energies. On 46 pairs, changes were 0.73 J/m² off, against 0.84 for predicting none, but changes of substrate alone were no better than predicting none, and Fe, Co and Ni on silica came out about 1 J/m² too low. So the least change is supported only for a change of metal. A single contact angle, fitted to all pairs, does better, at 0.60. Pairs that reacted in the laboratory were left out, though some are allowed here, such as Ti on MgO. The angle was not scored, and the height and the barrier are unchecked. Three pairs that were found later, on Y₂O₃ and BaTiO₃, were missed by 0.4 to 0.6 J/m², and leave those figures nearly as they are. Only 16 of the listed crystals were compared, so the rest are unchecked, as are films of Sb, Bi and compounds.", "properties": {"work of adhesion": {"bar": "missed, with an error in a change of 0.73 J/m² where at most 0.45 was allowed, and 73% of signs right where 80% were needed", "least_change_taken_as_resolved": "0.8 J/m²"}}, "failed": {"a work of adhesion's change between two substrates": "an error in a change of 0.68 J/m², against a bar of 0.45 and 0.60 for predicting no change"}}, "warnings": ["A barrier below about 1 eV may be no barrier at all, since r²SCAN's Fermi level stops near its own conduction edge, which lies up to 0.8 eV below HSE06's.", "There is no Hubbard U, and no spin unless the metal is a magnet, so electrons that pass to the oxide's cations are poorly described."], "work_of_adhesion_J_per_m2": 1.42, "work_to_part_J_per_m2": 1.42, "work_to_part_before_sides_relax_J_per_m2": 1.66, "work_to_part_by_PET_MAD_J_per_m2": 1.04, "given_back_as_sides_relax_J_per_m2": {"film": 0.14, "ceramic": 0.1}, "contact_angle_degrees": 109, "metal_surface_energy_J_per_m2": 2.1, "ceramic_surface_energy_mean_of_both_faces_J_per_m2": 1.06, "first_layer_above_highest_ceramic_atom_angstrom": 2.05, "first_layer_to_nearest_ceramic_atom": {"Pt–O": {"least_angstrom": 2.02, "mean_angstrom": 2.49, "film_atoms": 13, "film_atoms_near_the_least": 7, "near_means_within_angstrom": 0.35}, "Pt–Ce": {"least_angstrom": 3.07, "mean_angstrom": 3.25, "film_atoms": 13, "film_atoms_near_the_least": 12, "near_means_within_angstrom": 0.35}}, "in_the_top_angstrom_of_a_cell_of_the_bare_face": "1 O and 1 Ce", "area_angstrom2": 89.1, "film_principal_strains": [0.0133, 0.0133], "angle_as_laid_between_film_shortest_in_plane_bond_and_face_shortest_repeat_degrees": 5.2, "k_mesh": [3, 3, 1], "electron_barrier_with_HSE06_edges_eV": 0.95, "ceramic_HSE06_gap_on_its_mesh_eV": 3.7, "barrier_range_over_the_middle_atoms_eV": 0.22, "barrier_definition": "The bulk's HSE06 conduction edge, lined up on the electrostatic potential at the slab's middle atoms, less the slab's r²SCAN+rVV10 Fermi level. The range is the span of those atoms' line-ups. That span is between single sites of a thin, relaxed slab, and isn't the mean's error. In 173 test designs the innermost atoms alone moved the mean by at most about 0.25 eV.", "bulk_HSE06_and_r2SCAN_edges_seconds_on_16_CPUs": 5, "structure_relaxed_by_PET_MAD": {"cell_angstrom": [[-1.917, 9.959, 0.0], [-7.666, -6.639, 0.0], [0.0, 0.0, 27.716]], "elements": ["O", "O", "O", "O", "O", "O", "O", "Ce", "Ce", "Ce", "Ce", "Ce", "Ce", "Ce", "O", "O", "O", "O", "O", "O", "O", "O", "O", "O", "O", "O", "O", "O", "Ce", "Ce", "Ce", "Ce", "Ce", "Ce", "Ce", "O", "O", "O", "O", "O", "O", "O", "O", "O", "O", "O", "O", "O", "O", "Ce", "Ce", "Ce", "Ce", "Ce", "Ce", "Ce", "O", "O", "O", "O", "O", "O", "O", "Pt", "Pt", "Pt", "Pt", "Pt", "Pt", "Pt", "Pt", "Pt", "Pt", "Pt", "Pt", "Pt", "Pt", "Pt", "Pt", "Pt", "Pt", "Pt", "Pt", "Pt", "Pt", "Pt", "Pt", "Pt", "Pt", "Pt", "Pt", "Pt", "Pt", "Pt", "Pt", "Pt", "Pt", "Pt", "Pt", "Pt", "Pt", "Pt", "Pt", "Pt", "Pt", "Pt", "Pt", "Pt", "Pt", "Pt", "Pt", "Pt", "Pt", "Pt", "Pt"], "positions_angstrom": [[-3.835, 2.213, 5.5], [-1.918, 5.532, 5.5], [-7.668, 2.213, 5.5], [-1.918, -1.107, 5.5], [-7.668, -4.427, 5.5], [-5.751, -1.107, 5.5], [-5.751, 5.532, 5.5], [-5.751, 1.107, 6.263], [-3.835, 4.426, 6.263], [-1.918, 7.746, 6.263], [-3.835, -2.213, 6.263], [-1.918, 1.107, 6.263], [-7.668, -2.213, 6.263], [-7.668, 4.426, 6.263], [-7.668, -0.0, 7.05], [-5.751, 3.319, 7.05], [-3.834, 6.639, 7.05], [-5.751, -3.32, 7.05], [-3.834, -0.0, 7.05], [-1.918, 3.319, 7.05], [-0.001, -0.0, 7.05], [-5.751, 1.106, 8.576], [-3.834, 4.426, 8.576], [-1.918, 7.745, 8.576], [-3.834, -2.214, 8.576], [-1.918, 1.106, 8.576], [-7.668, -2.214, 8.576], [-7.668, 4.426, 8.576], [-7.666, 0.0, 9.373], [-5.75, 3.32, 9.373], [-3.833, 6.639, 9.373], [-5.75, -3.32, 9.373], [-3.833, 0.0, 9.373], [-1.917, 3.32, 9.373], [0.0, 0.0, 9.373], [-3.836, 2.189, 10.159], [-1.893, 5.542, 10.158], [-7.697, 2.207, 10.2], [-1.906, -1.076, 10.2], [-7.645, -4.45, 10.202], [-5.749, -1.106, 10.178], [-5.769, 5.547, 10.158], [-7.606, -0.01, 11.792], [-5.762, 3.324, 11.683], [-3.824, 6.647, 11.68], [-5.772, -3.261, 11.793], [-3.874, -0.048, 11.794], [-1.917, 3.307, 11.682], [-0.001, -0.0, 11.863], [-3.849, 2.224, 12.452], [-1.917, 5.516, 12.448], [-7.66, 2.219, 12.543], [-1.918, -1.116, 12.544], [-7.677, -4.42, 12.546], [-5.75, -1.104, 12.562], [-5.737, 5.541, 12.45], [-5.73, 1.252, 13.39], [-3.835, 4.43, 13.24], [-1.96, 7.593, 13.372], [-3.72, -2.307, 13.39], [-2.035, 1.219, 13.374], [-7.809, -2.262, 13.392], [-7.519, 4.472, 13.37], [-3.852, 4.43, 15.266], [-2.557, 1.811, 15.324], [-1.49, -0.673, 15.561], [-2.232, 6.852, 15.323], [-5.487, 2.042, 15.322], [-4.293, -0.423, 15.566], [-5.104, 7.039, 15.327], [-7.102, -0.167, 15.568], [-5.916, -2.729, 15.567], [-6.764, 4.618, 15.326], [-0.967, 4.2, 15.319], [-7.53, -5.032, 15.56], [-8.284, 2.383, 15.562], [-3.717, 6.046, 17.523], [-2.51, 3.505, 17.521], [-1.351, 0.955, 17.78], [-2.093, 8.324, 17.78], [-5.314, 3.73, 17.521], [-4.116, 1.267, 17.695], [-2.966, -1.377, 17.77], [-6.929, 1.456, 17.77], [-5.766, -1.106, 17.791], [-4.536, -3.72, 17.696], [-8.643, -0.866, 17.698], [-7.401, -3.397, 17.77], [-8.104, 3.998, 17.781], [-3.552, 7.662, 19.949], [-2.372, 5.108, 19.949], [-1.193, 2.555, 19.949], [-0.013, 0.001, 19.949], [-5.174, 5.364, 19.949], [-3.994, 2.81, 19.949], [-2.815, 0.256, 19.949], [-6.795, 3.065, 19.949], [-5.616, 0.512, 19.949], [-4.436, -2.042, 19.949], [-8.417, 0.767, 19.949], [-7.238, -1.786, 19.949], [-6.058, -4.34, 19.949], [-3.847, 4.427, 22.216], [-2.667, 1.874, 22.216], [-1.488, -0.68, 22.216], [-2.225, 6.726, 22.216], [-5.468, 2.129, 22.216], [-4.289, -0.424, 22.216], [-5.026, 6.981, 22.216], [-7.09, -0.169, 22.216], [-5.911, -2.723, 22.216], [-6.648, 4.683, 22.216], [-1.045, 4.172, 22.216], [-7.532, -5.021, 22.216], [-8.27, 2.384, 22.216]]}, "structure_relaxed_by_DFT": {"cell_angstrom": [[-1.917, 9.959, 0.0], [-7.666, -6.639, 0.0], [0.0, 0.0, 27.716]], "elements": ["O", "O", "O", "O", "O", "O", "O", "Ce", "Ce", "Ce", "Ce", "Ce", "Ce", "Ce", "O", "O", "O", "O", "O", "O", "O", "O", "O", "O", "O", "O", "O", "O", "Ce", "Ce", "Ce", "Ce", "Ce", "Ce", "Ce", "O", "O", "O", "O", "O", "O", "O", "O", "O", "O", "O", "O", "O", "O", "Ce", "Ce", "Ce", "Ce", "Ce", "Ce", "Ce", "O", "O", "O", "O", "O", "O", "O", "Pt", "Pt", "Pt", "Pt", "Pt", "Pt", "Pt", "Pt", "Pt", "Pt", "Pt", "Pt", "Pt", "Pt", "Pt", "Pt", "Pt", "Pt", "Pt", "Pt", "Pt", "Pt", "Pt", "Pt", "Pt", "Pt", "Pt", "Pt", "Pt", "Pt", "Pt", "Pt", "Pt", "Pt", "Pt", "Pt", "Pt", "Pt", "Pt", "Pt", "Pt", "Pt", "Pt", "Pt", "Pt", "Pt", "Pt", "Pt", "Pt", "Pt", "Pt", "Pt"], "positions_angstrom": [[-3.835, 2.213, 5.5], [-1.918, 5.532, 5.5], [-7.668, 2.213, 5.5], [-1.918, -1.107, 5.5], [-7.668, -4.427, 5.5], [-5.751, -1.107, 5.5], [-5.751, 5.532, 5.5], [-5.751, 1.107, 6.263], [-3.835, 4.426, 6.263], [-1.918, 7.746, 6.263], [-3.835, -2.213, 6.263], [-1.918, 1.107, 6.263], [-7.668, -2.213, 6.263], [-7.668, 4.426, 6.263], [-7.668, -0.0, 7.05], [-5.751, 3.319, 7.05], [-3.834, 6.639, 7.05], [-5.751, -3.32, 7.05], [-3.834, -0.0, 7.05], [-1.918, 3.319, 7.05], [-0.001, -0.0, 7.05], [-5.751, 1.106, 8.576], [-3.834, 4.426, 8.576], [-1.918, 7.745, 8.576], [-3.834, -2.214, 8.576], [-1.918, 1.106, 8.576], [-7.668, -2.214, 8.576], [-7.668, 4.426, 8.576], [-7.666, 0.0, 9.373], [-5.75, 3.32, 9.373], [-3.833, 6.639, 9.373], [-5.75, -3.32, 9.373], [-3.833, 0.0, 9.373], [-1.917, 3.32, 9.373], [0.0, 0.0, 9.373], [-3.838, 2.194, 10.155], [-1.901, 5.54, 10.156], [-7.7, 2.208, 10.208], [-1.907, -1.077, 10.209], [-7.648, -4.452, 10.208], [-5.751, -1.106, 10.195], [-5.766, 5.545, 10.155], [-7.621, -0.007, 11.779], [-5.762, 3.322, 11.674], [-3.828, 6.646, 11.676], [-5.773, -3.275, 11.777], [-3.865, -0.039, 11.777], [-1.918, 3.309, 11.676], [-0.003, -0.0, 11.85], [-3.851, 2.221, 12.437], [-1.923, 5.515, 12.441], [-7.668, 2.211, 12.542], [-1.923, -1.107, 12.543], [-7.67, -4.425, 12.543], [-5.754, -1.107, 12.575], [-5.739, 5.54, 12.437], [-5.726, 1.241, 13.35], [-3.839, 4.425, 13.222], [-1.958, 7.602, 13.344], [-3.735, -2.304, 13.348], [-2.026, 1.209, 13.343], [-7.8, -2.259, 13.352], [-7.526, 4.464, 13.342], [-3.837, 4.426, 15.242], [-2.583, 1.792, 15.301], [-1.468, -0.687, 15.551], [-2.181, 6.832, 15.303], [-5.477, 2.063, 15.288], [-4.287, -0.426, 15.525], [-5.061, 7.027, 15.285], [-7.076, -0.176, 15.526], [-5.896, -2.716, 15.525], [-6.748, 4.66, 15.3], [-0.969, 4.191, 15.291], [-7.536, -5.027, 15.551], [-8.26, 2.398, 15.55], [-3.713, 6.033, 17.497], [-2.519, 3.509, 17.498], [-1.37, 0.95, 17.732], [-2.069, 8.309, 17.733], [-5.301, 3.736, 17.499], [-4.112, 1.251, 17.65], [-2.964, -1.417, 17.714], [-6.89, 1.469, 17.714], [-5.759, -1.107, 17.735], [-4.542, -3.715, 17.65], [-8.628, -0.857, 17.648], [-7.426, -3.372, 17.713], [-8.092, 4.023, 17.733], [-3.552, 7.661, 19.882], [-2.372, 5.107, 19.882], [-1.193, 2.554, 19.882], [-0.013, 0.0, 19.882], [-5.173, 5.363, 19.882], [-3.994, 2.809, 19.882], [-2.814, 0.256, 19.882], [-6.795, 3.064, 19.882], [-5.616, 0.511, 19.882], [-4.436, -2.043, 19.882], [-8.417, 0.766, 19.882], [-7.237, -1.787, 19.882], [-6.058, -4.341, 19.882], [-3.846, 4.426, 22.149], [-2.667, 1.873, 22.149], [-1.488, -0.681, 22.149], [-2.225, 6.725, 22.149], [-5.468, 2.128, 22.149], [-4.289, -0.425, 22.149], [-5.026, 6.98, 22.149], [-7.09, -0.17, 22.149], [-5.91, -2.724, 22.149], [-6.648, 4.682, 22.149], [-1.045, 4.171, 22.149], [-7.532, -5.022, 22.149], [-8.269, 2.384, 22.149]]}, "run_times": ["search of a film's placings with PET-MAD (115 atoms): 94 s on 16 vCPUs (AMD EPYC).", "r²SCAN+rVV10 relaxation of a slab, 3 runs (63 to 115 atoms): 174 to 1,567 s each on 16 vCPUs (AMD EPYC).", "r²SCAN+rVV10 relaxation of a slab, 2 runs (52 atoms): 66 to 278 s each on 16 vCPUs (AMD EPYC).", "r²SCAN+rVV10 levels of a slab (115 atoms): 711 s on 16 vCPUs (AMD EPYC)."]}